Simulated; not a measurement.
{"formula": "Bi2O2S", "space_group": "Pnnm", "property": "thermal expansion", "method": {"name": "the quasi-harmonic approximation to first order (Grüneisen's relation), by finite displacements in r²SCAN", "program": "The DFT code for the forces and stresses, with our own scripts for the phonons and their sums", "known_error": "In our test of r²SCAN on 31 insulators without moments, mostly simple and all bonded in three dimensions, which left out unsettled results, the mean coefficient near 300 K was typically 9% from the measured one, and nine in ten were within 20%."}, "notes": ["Wavevectors q are in the reciprocal axes of the conventional cell.", "The vibrations are calculated without spin–orbit coupling, which can shift them with such heavy atoms.", "The remaining notes are on the crystal's structure and ground state.", "Without spin–orbit coupling, the gap in r²SCAN of a compound of Pb, Bi or Po can be far wider than the real one, as it is in PbTe and Bi₂Te₃.", "With spin–orbit coupling a gap in r²SCAN is usually too narrow, so it needn't be nearer the real one than the gap without."], "caution": "Some of these results are doubtful; see the notes after them.", "values": {"mean_linear_expansion_at_300_K_1e-6_per_K": null}, "structure": {"cell": {"a": 3.92, "b": 11.964, "c": 3.849}, "sites": [["Bi", "4g", 0.1111, 0.3556, 0], ["O", "4g", 0.4232, 0.7486, 0], ["S", "2a", 0, 0, 0]], "relaxed_in": "r²SCAN", "starting_structure": "a calculated one from the Materials Project"}, "ground_state": {"method": "r²SCAN", "program": "dft", "energy_above_hull_meV_per_atom": 0, "magnetic_order": "none"}, "notes_on_the_results": {"notes": ["The expansion isn't settled, since at the wavevectors that were sampled some modes change so steeply with strain that by 300 K the terms which this first-order theory leaves out are large. The mode most at fault lies at 25 cm⁻¹, with 91% of its kinetic energy on Bi, and has a Grüneisen parameter of 27.6. Taken at face value it gives a mean linear coefficient of 26.6 × 10⁻⁶/K. The numbers that follow may be far off, and aren't counted as results. The phonons are frozen waves at 4 special wavevectors, in supercells of up to 20 atoms, with the crystal pulled and pushed by up to 0.8%. The wavevectors were chosen from the lattice alone, since none of the learned potentials could guide the choice.", "At 300 K the mean linear coefficient is 26.6 × 10⁻⁶/K: 2.3 along a, 41.8 along b and 35.8 along c. The mean coefficient is 21.8 at 100 K, 25.4 at 200 K and 27.1 at 400 K. By 500 K its length along an axis has changed by over 1.7%, beyond which this first-order theory isn't trusted. At face value, and if the crystal stays solid, it gives 27.4 at 500 K, 27.6 at 700 K, 27.8 at 1000 K, 27.8 at 1300 K and an average of 27.5 from 300 to 1000 K, which isn't counted as a result. The modes and the stiffness are kept as at 0 K, so above 300 K a real crystal's coefficient usually rises further than these do.", "At 300 K the coefficient is the mean Grüneisen parameter, 2.06, times the heat capacity, 2.03 J/(K cm³), over three times the bulk modulus, 52.3 GPa by Reuss's bound, all at the volume that zero-point motion gives at 0 K. The first two multiply to the thermal pressure coefficient, by which the pressure rises at fixed volume: 4.18 MPa/K. The full quasi-harmonic approximation, which lets the crystal soften as it swells, runs away by 300 K. Here the full approximation takes each frequency as a straight line in the strain. In our test on seven cubic crystals, a fifth to a third of its rise over the first-order value came from that simplification.", "The lowest third of the modes, at 58 cm⁻¹ on average and with 80% of their kinetic energy on Bi, have a Grüneisen parameter of 3.68, and add 17.7 × 10⁻⁶/K to the mean coefficient. For the middle third (174 cm⁻¹ on average, 22% on O, which may mix unlike modes) those are 1.31 and 5.9, and for the highest (402 cm⁻¹, 96% on O) 0.84 and 3.0. Each parameter may be off by 0.4 or more. Modes with a negative Grüneisen parameter cancel 14% of what the rest adds.", "If the cell were held, the thermal pressure would grow by 2.36 along a, 6.44 along b and 6.75 along c, in MPa/K. The compliances that turn that into strain, at the volume of 0 K, are S₁₁ = 16.4, S₂₂ = 9.43, S₃₃ = 7.74, S₁₂ = −3.16, S₁₃ = −2.37 and S₂₃ = −1.69 per TPa.", "Zero-point motion changes the static crystal's volume by +0.68%, and warming to 300 K by a further +1.97%, which makes 18.53 Å³ per atom. That takes the bulk modulus from the static crystal's 54.6 GPa to 45.5. The heat capacity at 300 K is 22.2 J/(K·mol of atoms) at constant volume, and 23.3 at constant pressure.", "The calculated modes' frequencies follow, in cm⁻¹ at the volume of 0 K, with each one's Grüneisen parameter under an even pressure in brackets. At q = (0, 1/2, 0), which stands for 25.0% of the zone: 2 × 14 (−6.73), 2 × 22 (−4.79), 2 × 40 (6.69), 2 × 51 (1.51), 2 × 69 (−2.58), 2 × 85 (1.38), 2 × 98 (0.24), 2 × 156 (1.54), 2 × 235 (−0.35), 2 × 267 (1.54), 2 × 277 (1.02), 2 × 389 (−0.19), 2 × 423 (1.87), 2 × 431 (1.59), 2 × 545 (0.08). At q = (1/2, 1/2, 0), which stands for 25.0% of the zone: 2 × 41 (3.64), 2 × 46 (8.29), 2 × 56 (1.30), 2 × 74 (−0.69), 2 × 99 (3.31), 2 × 132 (2.07), 2 × 138 (2.58), 2 × 152 (1.07), 2 × 170 (0.34), 2 × 331 (1.88), 2 × 332 (1.94), 2 × 371 (1.44), 2 × 377 (1.40), 2 × 452 (−0.44), 2 × 463 (−0.65). At q = (0, 1/2, 1/2), which stands for 25.0% of the zone: 2 × 20 (35), 2 × 52 (6.53), 2 × 55 (1.26), 2 × 72 (−0.44), 2 × 86 (4.27), 2 × 132 (2.33), 2 × 139 (1.65), 2 × 153 (0.84), 2 × 182 (−0.34), 2 × 326 (2.11), 2 × 329 (1.88), 2 × 403 (1.05), 2 × 414 (0.85), 2 × 423 (−0.11), 2 × 425 (−0.04). At q = (1/2, 1/2, 1/2), which stands for 25.0% of the zone: 2 × 41 (11), 2 × 59 (4.36), 2 × 86 (−0.47), 2 × 102 (2.35), 2 × 120 (3.38), 2 × 152 (0.86), 2 × 154 (1.15), 2 × 174 (−0.04), 2 × 181 (0.30), 2 × 231 (2.05), 2 × 237 (1.59), 2 × 313 (0.14), 2 × 315 (0.04), 2 × 487 (0.60), 2 × 497 (0.60).", "In DFT the crystal has no imaginary mode at the wavevectors that were calculated for these numbers, at the volume that it has at rest. But in the learned potentials PET-OMAD, PET-MAD and PET-OMat, which relax the structure in place of DFT, the crystal has imaginary modes of 55i, 56i and 37i cm⁻¹ at rest or under a slight strain. None of the distortions that DFT tried, frozen in with nothing relaxed, lowers its energy noticeably. If it has a very soft mode after all, so few wavevectors miss what that adds. Left out are defects, melting and other changes of phase, and any anharmonicity beyond the modes' shift with strain.", "A separate calculation of its harmonic spectrum, by frozen waves, found no imaginary mode at its own wavevectors."]}, "run_times": {"this_property": ["The learned potential PET-OMAD, relaxation, and quasi-harmonic phonons in supercells (10-atom unit cell): 98 s on 4 vCPUs (AMD EPYC).", "The learned potential PET-MAD, relaxation, and quasi-harmonic phonons in supercells (10-atom unit cell): 2.0 min on 4 vCPUs (AMD EPYC).", "The learned potential PET-OMat, relaxation, and quasi-harmonic phonons in supercells (10-atom unit cell): 2.7 min on 4 vCPUs (AMD EPYC).", "The learned potential PET-MAD, search for soft phonons and shears in small supercells, with nothing relaxed (10-atom unit cell, 8 irreducible q-points): 31 s on 4 vCPUs (AMD EPYC).", "The learned potential PET-OMat, search for soft phonons and shears in small supercells, with nothing relaxed (10-atom unit cell, 8 irreducible q-points): 24 s on 4 vCPUs (AMD EPYC).", "r²SCAN single point, 28 runs: from 9 s (10 atoms, 120 k-points) to 20 s (20 atoms, 98 k-points) on 4 vCPUs (AMD EPYC), summing to 5.2 min.", "r²SCAN single point, 122 runs (20 atoms): from 9 s (60 k-points) to 32 s (80 k-points) on 16 vCPUs (AMD EPYC), summing to 38 min.", "Together these used 11 vCPU-hours."]}}